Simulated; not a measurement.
{"formula": "AgRu2(P2O7)2", "space_group": "P-1", "property": "relaxed structure and formation energy", "method": {"name": "r²SCAN", "program": "dft", "known_error": "On oxides and halides in our tests, it missed measured formation enthalpies by 0.07 eV per atom and volumes by 1% on average. Its competing phases and elements may have used any of our builds. Put on one zero, their energies agreed within 0.13 meV per atom in nine of ten, but about one magnetic run in fifty ended in another state."}, "notes": ["The hull is built from a list of measured and predicted phases of these elements, in the same method. Most of those were relaxed by a learned potential and then loosely by DFT, which in a few left the potential's cell as it was.", "In our tests the cohesive energies of 22 transition metals missed by 0.4 eV per atom on average, and a compound carries its elements' errors in proportion.", "A label such as Ru1 counts that element's sites, in the structure's order.", "The formation energy is relative to fcc Ag, hcp Ru, black P (measured enthalpies usually start from red P or else from white P, which lies higher) and O₂ molecules.", "Our list of phases has no other structure of this formula, so none was compared.", "Without a U, r²SCAN can turn an insulating oxide or halide with moments into a metal.", "The calculation leaves out spin–orbit coupling, which is strong on Ru, and can change or remove the moments, and with them the order and any gap.", "r²SCAN can give a metal moments that are too large, or that the real one lacks, and can choose the wrong order."], "caution": "Some of these results are doubtful; see the notes after them.", "values": {"formation_energy_eV_per_atom": -1.851, "energy_above_hull_meV_per_atom": 0, "cohesive_energy_eV_per_atom": 5.13, "band_gap_eV": 0.0, "states_at_fermi_level_per_eV_per_atom": 0.15, "unenhanced_sommerfeld_coefficient_mJ_per_K2_per_mol_of_atoms": 0.36, "density_g_per_cm3": 4.23, "volume_Å3_per_atom": 12.3, "magnetic_order": "ferromagnetic", "kind_of_order_is_decided_in_this_method": true, "net_moment_μB_per_formula_unit": 3.0, "dimensions_of_bonding": 3, "is_polar": false, "nearest_neighbours_Å": {"P–O": 1.5, "Ru–O": 1.96, "Ag–O": 2.29}, "neighbours": {"Ag": "6 O (2 at 2.29, 2 at 2.72 and 2 at 2.88 Å, the nearest two 180° apart) [4 more O at 3.26 to 3.32 Å]", "Ru1 and Ru2": "6 O at 1.96 to 2.04 Å [RuO₆ octahedron, angles 86 to 94°]", "P1 and P2": "4 O at 1.50 to 1.61 Å", "O1": "1 P at 1.54 Å, 1 Ru at 2.02 Å (P–O–Ru 127°) and 1 Ag at 2.29 Å", "O2, O5 and O6": "1 P at 1.50 to 1.52 Å and 1 Ru at 1.96 to 2.01 Å (P–O–Ru 140 to 147°)", "O3 and O7": "1 P at 1.53 Å, 1 Ru at 2.03 to 2.04 Å (P–O–Ru 125 to 130°) and 1 Ag at 2.72 to 2.88 Å", "O4": "2 P at 1.59 and 1.61 Å (131° apart)"}, "shortest_distances_of_other_pairs_Å": {"Ag–Ru": 3.67}, "lowest_mixture_of_other_formulas": [{"formula": "RuP2O7", "space_group": "P-1", "share_of_atoms": 0.952, "formation_energy_eV_per_atom": -1.935, "structure_is_from": "OQMD"}, {"formula": "Ag", "share_of_atoms": 0.048}], "energy_above_that_mixture_meV_per_atom": -8}, "structure": {"cell": {"a": 4.803, "b": 6.994, "c": 8.002, "alpha": 91.06, "beta": 92.6, "gamma": 105.75}, "sites": [["Ag", "1a", 0, 0, 0], ["Ru", "1b", 0, 0, 0.5], ["Ru", "1e", 0.5, 0.5, 0], ["P", "2i", 0.0212, 0.6266, 0.7547], ["P", "2i", 0.3822, 0.7643, 0.3015], ["O", "2i", 0.1347, 0.3264, 0.0915], ["O", "2i", 0.1182, 0.8033, 0.6473], ["O", "2i", 0.184, 0.9024, 0.3047], ["O", "2i", 0.2043, 0.5453, 0.3524], ["O", "2i", 0.278, 0.5478, 0.801], ["O", "2i", 0.3721, 0.1902, 0.5653], ["O", "2i", 0.4705, 0.7527, 0.1211]], "relaxed_in": "r²SCAN", "before_relaxation": {"source": "a calculated one from the Open Quantum Materials Database", "space_group": "P-1", "cell": {"a": 4.772, "b": 6.88, "c": 8.007, "alpha": 90.21, "beta": 92.28, "gamma": 105.22}, "sites": [["Ag", "1a", 0, 0, 0], ["Ru", "1b", 0, 0, 0.5], ["Ru", "1e", 0.5, 0.5, 0], ["P", "2i", 0.0197, 0.6264, 0.7513], ["P", "2i", 0.388, 0.7638, 0.3024], ["O", "2i", 0.1453, 0.3168, 0.1005], ["O", "2i", 0.1448, 0.8076, 0.6464], ["O", "2i", 0.1911, 0.9087, 0.3061], ["O", "2i", 0.2097, 0.5404, 0.3577], ["O", "2i", 0.2609, 0.5293, 0.802], ["O", "2i", 0.3652, 0.2017, 0.5656], ["O", "2i", 0.467, 0.7576, 0.1178]]}}, "notes_on_the_results": {"notes": ["DFT reaches this structure both by itself and after a learned potential has taken the relaxation's first steps. No distortion of lower symmetry was looked for, except any that an order of spins or orbitals brings, so the crystal may be unstable against one.", "The states at the Fermi level are averaged over about 0.1 eV. Its bands overlap so little that this average may be what gives it most of them, so they and the Sommerfeld coefficient are only rough.", "Through its 6 O, Ag shares edges with 2 Ru, and corners with 2 Ru and 6 P. Through its 6 O, Ru1 shares corners with 2 Ag and 6 P. Through its 6 O, Ru2 shares edges with 2 Ag, and corners with 6 P. Through its 4 O, P1 shares corners with 1 Ag, 3 Ru and 1 P (P–O–P 131°). Through its 4 O, P2 shares corners with 2 Ag, 3 Ru and 1 P (P–O–P 131°).", "Any gap is under 0.05 eV, as the valence and conduction bands touch or nearly do."]}, "run_times": {"relaxation_and_ground_state": ["The learned potential PET-MAD, first guess at the structure, which DFT may not use (21 atoms): 20 s on 4 vCPUs (AMD EPYC).", "r²SCAN single point, 25 runs: from 9 s (21 atoms, 40 k-points, spin-polarised) to 2.3 min (42 atoms, 192 k-points, spin-polarised) on 16 vCPUs (AMD EPYC), summing to 15 min.", "r²SCAN relaxation, 4 runs (spin-polarised): from 17 s (21 atoms, 60 k-points, 6 steps) to 2.5 min (42 atoms, 90 k-points, 7 steps) on 16 vCPUs (AMD EPYC), summing to 4.8 min.", "r²SCAN single point with band energies, 4 runs (21 atoms, 384 k-points, spin-polarised): from 44 s (bands at 47 k-points) to 67 s (bands at 468 k-points) on 16 vCPUs (AMD EPYC), summing to 3.4 min.", "Together these used 6.1 vCPU-hours."]}}